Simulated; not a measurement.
{"formula": "Sc6Sb3As2Te", "space_group": "C2/m", "property": "relaxed structure and formation energy", "method": {"name": "r²SCAN", "program": "dft", "known_error": "On compounds other than oxides and halides in our tests, it missed measured formation enthalpies by 0.06 eV per atom and volumes by 1.6% on average. Its competing phases and elements may have used any of our builds. Put on one zero, their energies agreed within 0.13 meV per atom in nine of ten, but about one magnetic run in fifty ended in another state."}, "notes": ["A learned potential took the relaxation's first steps, and DFT finished it. No distortion of lower symmetry was looked for, except any that an order of spins or orbitals brings, so the crystal may be unstable against one.", "The values with spin–orbit coupling rest on a further run, with no atom moved. All the others leave it out.", "The hull is built from a list of measured and predicted phases of these elements, in the same method. Most of those were relaxed by a learned potential and then loosely by DFT, which in a few left the potential's cell as it was.", "In our tests the cohesive energies of 22 transition metals missed by 0.4 eV per atom on average, and a compound carries its elements' errors in proportion.", "The states at the Fermi level are averaged over about 0.1 eV.", "A label such as Sc1 counts that element's sites, in the structure's order.", "Our list of phases has no other structure of this formula, so none was compared."], "values": {"formation_energy_eV_per_atom": -1.311, "energy_above_hull_meV_per_atom": 37, "cohesive_energy_eV_per_atom": 4.63, "band_gap_eV": 0.0, "states_at_fermi_level_per_eV_per_atom": 0.23, "unenhanced_sommerfeld_coefficient_mJ_per_K2_per_mol_of_atoms": 0.55, "density_g_per_cm3": 5.32, "volume_Å3_per_atom": 23.72, "magnetic_order": "none", "formation_energy_with_spin_orbit_eV_per_atom": -1.311, "band_gap_with_spin_orbit_eV": 0.0, "states_at_fermi_level_with_spin_orbit_per_eV_per_atom": 0.24, "dimensions_of_bonding": 3, "is_polar": false, "nearest_neighbours_Å": {"Sc–As": 2.75, "Sc–Sb": 2.84, "Sc–Te": 2.92}, "neighbours": {"Sc1": "3 As (1 at 2.75 and 2 at 2.80 Å) and 3 Sb (2 at 2.96 and 1 at 2.97 Å)", "Sc2": "2 As at 2.79 Å, 3 Sb (1 at 2.85 and 2 at 2.96 Å) and 1 Te at 2.98 Å", "Sc3": "1 As at 2.75 Å, 3 Sb (2 at 2.84 and 1 at 2.94 Å) and 2 Te at 2.92 Å", "Sb1": "6 Sc (4 at 2.84 and 2 at 2.97 Å) [octahedron, angles 85 to 95°]", "Sb2": "6 Sc (1 at 2.85, 1 at 2.94 and 4 at 2.96 Å) [octahedron, angles 84 to 94°]", "As": "6 Sc (2 at 2.75, 2 at 2.79 and 2 at 2.80 Å) [AsSc₆ octahedron, angles 87 to 93°]", "Te": "6 Sc (4 at 2.92 and 2 at 2.98 Å) [TeSc₆ octahedron, angles 85 to 95°]"}, "shortest_distances_of_other_pairs_Å": {"Sc–Sc": 3.82}, "lowest_mixture_of_other_formulas": [{"formula": "ScSb", "space_group": "Fm-3m", "share_of_atoms": 0.5, "formation_energy_eV_per_atom": -1.121, "structure_is_from": "the Materials Project"}, {"formula": "Sc3As2Te", "space_group": "P6_3/mmc", "share_of_atoms": 0.5, "formation_energy_eV_per_atom": -1.576, "structure_is_by_analogy": true}], "energy_above_that_mixture_meV_per_atom": 37}, "structure": {"cell": {"a": 17.722, "b": 4.051, "c": 8.155, "beta": 103.49}, "sites": [["Sc", "4i", 0.1725, 0, 0.0729], ["Sc", "4i", 0.1725, 0, 0.6018], ["Sc", "4i", 0.4915, 0, 0.2388], ["Sb", "2a", 0, 0, 0], ["Sb", "4i", 0.3378, 0, 0.6677], ["As", "4i", 0.3318, 0, 0.1654], ["Te", "2c", 0, 0, 0.5]], "relaxed_in": "r²SCAN", "before_relaxation": {"source": "a calculated one from the Alexandria database", "space_group": "C2/m", "cell": {"a": 17.733, "b": 4.055, "c": 8.172, "beta": 103.47}, "sites": [["Sc", "4i", 0.1722, 0, 0.072], ["Sc", "4i", 0.1725, 0, 0.6023], ["Sc", "4i", 0.4909, 0, 0.2393], ["Sb", "2a", 0, 0, 0], ["Sb", "4i", 0.3383, 0, 0.668], ["As", "4i", 0.3314, 0, 0.1654], ["Te", "2c", 0, 0, 0.5]]}}, "notes_on_the_results": {"notes": ["Through its 3 As, Sc1 shares edges with 3 Sc, and corners with 9 Sc (Sc–As–Sc 90 to 177°). Through its 2 As and 1 Te, Sc2 shares edges with 3 Sc, and corners with 9 Sc (Sc–As/Te–Sc 90 to 180°). Through its 1 As and 2 Te, Sc3 shares edges with 3 Sc, and corners with 9 Sc (Sc–As/Te–Sc 88 to 180°). That count leaves out Sb.", "The formation energy is relative to hcp Sc (ferromagnetic in r²SCAN, unlike the real metal; the moments lower that metal by about 40 meV per Sc atom), rhombohedral Sb, black As (not its usual form) and trigonal Te.", "No lower state came from starting with parallel spins."]}, "run_times": {"relaxation_and_ground_state": ["The learned potential PET-MAD, first guess at the structure, which DFT may not use (12 atoms): 10 s on 4 vCPUs (AMD EPYC).", "r²SCAN single point, 2 runs (12 atoms): 18 s (135 k-points, light settings) and 22 s (36 k-points, spin-polarised) on 4 vCPUs (AMD EPYC).", "r²SCAN single point, 3 runs (12 atoms): from 10 s (135 k-points, spin-polarised, light settings) to 15 s (288 k-points) on 16 vCPUs (AMD EPYC), summing to 36 s.", "r²SCAN relaxation (12 atoms, 162 k-points, 4 steps): 14 s on 16 vCPUs (AMD EPYC).", "r²SCAN single point with band energies (12 atoms, 160 k-points, bands at 225 k-points): 12 s on 16 vCPUs (AMD EPYC).", "r²SCAN single point with density of states (12 atoms, 80 k-points, 640-point k-mesh for the density of states): 16 s on 16 vCPUs (AMD EPYC).", "r²SCAN+SOC single point with density of states (12 atoms, 80 k-points, 640-point k-mesh for the density of states): 52 s on 16 vCPUs (AMD EPYC).", "Together these used 38 vCPU-minutes."]}}